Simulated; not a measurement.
{"formula": "TiSn2Se6", "space_group": "C2/m", "property": "relaxed structure and formation energy", "method": {"name": "r²SCAN+rVV10", "program": "dft", "known_error": "On layered crystals in our tests, it missed measured formation enthalpies by 0.08 eV per atom and volumes by 1.9% on average. Its competing phases and elements may have used any of our builds. Put on one zero, their energies agreed within 0.13 meV per atom in nine of ten, but about one magnetic run in fifty ended in another state."}, "notes": ["A learned potential took the relaxation's first steps, and DFT finished it. No distortion of lower symmetry was looked for, except any that an order of spins or orbitals brings, so the crystal may be unstable against one.", "The values with spin–orbit coupling rest on a further run, with no atom moved. All the others leave it out.", "The hull is built from a list of measured and predicted phases of these elements, in the same method. Most of those were relaxed by a learned potential and then loosely by DFT, which in a few left the potential's cell as it was.", "In our tests the cohesive energies of 22 transition metals missed by 0.4 eV per atom on average, and a compound carries its elements' errors in proportion.", "A label such as Se1 counts that element's sites, in the structure's order.", "The formation energy is relative to ω-Ti (lower in r²SCAN+rVV10 than its usual form), grey Sn and trigonal Se.", "Our list of phases has no other structure of this formula, so none was compared."], "caution": "Some of these results are doubtful; see the notes after them.", "structure": {"cell": {"a": 16.615, "b": 3.737, "c": 7.603, "beta": 103.9}, "sites": [["Ti", "2a", 0, 0, 0], ["Sn", "4i", 0.3343, 0, 0.6704], ["Se", "4i", 0.1618, 0, 0.0748], ["Se", "4i", 0.1647, 0, 0.5826], ["Se", "4i", 0.4969, 0, 0.2339]], "relaxed_in": "r²SCAN+rVV10", "before_relaxation": {"source": "a calculated one from the Alexandria database", "space_group": "C2/m", "cell": {"a": 17.62, "b": 3.737, "c": 8.202, "beta": 108.15}, "sites": [["Ti", "2a", 0, 0, 0], ["Sn", "4i", 0.3353, 0, 0.6677], ["Se", "4i", 0.1555, 0, 0.085], ["Se", "4i", 0.1693, 0, 0.5741], ["Se", "4i", 0.4996, 0, 0.2214]]}}, "values": {"formation_energy_eV_per_atom": -0.677, "energy_above_hull_meV_per_atom": 53, "cohesive_energy_eV_per_atom": 3.79, "band_gap_eV": 0.19, "gap_is_direct": false, "least_direct_gap_eV": 0.61, "density_g_per_cm3": 5.5, "volume_Å3_per_atom": 25.46, "magnetic_order": "none", "formation_energy_with_spin_orbit_eV_per_atom": -0.674, "band_gap_with_spin_orbit_eV": 0.14, "least_direct_gap_with_spin_orbit_eV": 0.51, "dimensions_of_bonding": 2, "is_polar": false, "nearest_neighbours_Å": {"Ti–Se": 2.59, "Sn–Se": 2.68}, "neighbours": {"Ti": "6 Se (4 at 2.59 and 2 at 2.61 Å) [TiSe₆ octahedron]", "Sn": "6 Se (4 at 2.68, 1 at 2.72 and 1 at 2.74 Å) [SnSe₆ octahedron]", "Se1": "1 Ti at 2.61 Å and 2 Sn at 2.68 Å", "Se2": "3 Sn (2 at 2.68 and 1 at 2.74 Å)", "Se3": "2 Ti at 2.59 Å and 1 Sn at 2.72 Å"}, "shortest_distances_of_other_pairs_Å": {"Ti–Ti": 3.74, "Sn–Sn": 3.74, "Ti–Sn": 3.75}, "lowest_mixture_of_other_formulas": [{"formula": "SnSe2", "space_group": "P-3m1", "share_of_atoms": 0.667, "formation_energy_eV_per_atom": -0.443, "structure_is_from": "the Materials Project"}, {"formula": "TiSe2", "space_group": "P-3m1", "share_of_atoms": 0.333, "formation_energy_eV_per_atom": -1.304, "structure_is_from": "the Materials Project"}], "energy_above_that_mixture_meV_per_atom": 53}, "notes_on_the_results": {"notes": ["With a gap as narrow as this crystal's, r²SCAN+rVV10 can put the wrong valley lowest, as it does in Ge.", "Through its 6 Se, Ti shares edges with 2 Ti and 4 Sn. Through its 6 Se, Sn shares edges with 2 Ti and 4 Sn.", "The strongest bonds, judged by their lengths, form layers, and the shortest contact between those is Se–Se at 3.75 Å.", "No lower state came from starting with parallel or opposed spins.", "The band gap is indirect, from the zone-boundary point k = (0, 0, 0.5) to the zone-boundary point k = (0.5, 0.5, 0). The least direct gap lies at Γ. Here k is in the reciprocal axes of the conventional cell.", "In r²SCAN+rVV10, a gap as narrow as this crystal's is often half the real one, or less."]}, "run_times": {"relaxation_and_ground_state": ["The learned potential PET-MAD, first guess at the structure, which DFT may not use (9 atoms): 13 s on 4 vCPUs (AMD EPYC).", "r²SCAN+rVV10 single point, 8 runs (9 atoms): from 8 s (60 k-points, light settings) to 20 s (36 k-points, spin-polarised) on 4 vCPUs (AMD EPYC), summing to 95 s.", "r²SCAN+rVV10 single point, 8 runs: from 7 s (9 atoms, 192 k-points, light settings) to 40 s (36 atoms, 48 k-points, spin-polarised, light settings) on 16 vCPUs (AMD EPYC), summing to 2.3 min.", "r²SCAN+rVV10 relaxation, 2 runs (9 atoms): 14 s (200 k-points, 2 steps) and 16 s (96 k-points, 8 steps) on 16 vCPUs (AMD EPYC).", "r²SCAN+rVV10 single point with band energies, 2 runs (9 atoms, 108 k-points): 11 s (bands at 43 k-points) and 16 s (bands at 180 k-points) on 16 vCPUs (AMD EPYC).", "r²SCAN+rVV10+SOC single point with band energies (9 atoms, 60 k-points, bands at 10 k-points): 11 s on 16 vCPUs (AMD EPYC).", "Together these used 62 vCPU-minutes."]}}